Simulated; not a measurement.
{"formula": "Y4Ga12Al", "space_group": "Im-3m", "property": "Bader charges", "method": {"name": "r²SCAN, with Bader's analysis of the density", "program": "our DFT code", "known_error": "In our tests on over 100 crystals, our DFT code's and VASP's mean charges of an element differed by 0.01 e in the median, and by about 0.3 e at most, in perchlorates, where our DFT code's match a calculation with all the electrons."}, "notes": ["Sites are numbered by element in the order of the structure's list, and are given only where an element's atoms differ by 0.05 e or more.", "A Bader charge is not an oxidation state: in a salt it's usually smaller, and in an alloy it also counts how the atoms share the space.", "Our own script averages the atoms' charges, and gives any maximum of the density on a bond between two like atoms of a non-metal or metalloid to those atoms.", "Electrons between the atoms, as in an electride, count as an atom's unless the density has a maximum there."], "structure": {"cell": {"a": 8.659}, "sites": [["Y", "8c", 0.25, 0.25, 0.25], ["Ga", "12d", 0.25, 0, 0.5], ["Ga", "12e", 0.31, 0, 0], ["Al", "2a", 0, 0, 0]], "relaxed_in": "r²SCAN", "starting_structure": "a calculated one from the Alexandria database"}, "values": {"mean_charges_e": {"Y": 1.58, "Ga": -0.62, "Al": 1.1}, "charges_of_unlike_sites_e": {"Ga1": -0.49, "Ga2": -0.74}, "mean_basin_volumes_Å3": {"Y": 15.9, "Ga": 20.7, "Al": 12.5}}, "ground_state": {"method": "r²SCAN", "program": "our DFT code", "energy_above_hull_meV_per_atom": 39, "magnetic_order": "none"}, "run_times": {"this_property": ["Our DFT code, r²SCAN single point with Bader charges (17 atoms, 7×7×7 k-mesh): 30 s on 4 vCPUs (AMD EPYC)."]}}